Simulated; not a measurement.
{"formula": "FeNiPt2", "space_group": "Pmmm", "property": "band gap", "method": {"name": "HSE06, without phonons or spin–orbit coupling", "program": "dft", "known_error": "In our tests HSE06 closed several narrow gaps, of up to 0.3 eV, and an optical one of 0.75 eV. A zero can also be false where the real crystal has a lower symmetry."}, "notes": ["The remaining notes are on the crystal's structure and ground state.", "r²SCAN puts the magnetic metals Cr, Fe and Co too low in energy beside many of their compounds, so one that has been made can seem unstable, most of all where that element is among its competing phases.", "r²SCAN can give a metal moments that are too large, or that the real one lacks, and can choose the wrong order."], "caution": "The crystal's structure or ground state is in some doubt; see the notes after the results.", "structure": {"cell": {"a": 2.72, "b": 3.633, "c": 5.478}, "sites": [["Fe", "1a", 0, 0, 0], ["Ni", "1c", 0, 0, 0.5], ["Pt", "2t", 0.5, 0.5, 0.2536]], "relaxed_in": "r²SCAN", "starting_structure": "a calculated one from the Alexandria database"}, "values": {"band_gap_eV": 0.0}, "ground_state": {"method": "r²SCAN", "program": "dft", "energy_above_hull_meV_per_atom": 38, "band_gap_eV": 0.0, "band_gap_with_spin_orbit_eV": 0.0, "magnetic_order": "ferromagnetic"}, "notes_on_the_results": {"notes": ["Neither spin has a gap at the Fermi level in HSE06.", "The remaining notes are on the crystal's structure and ground state.", "The crystal lies 38 meV per atom above another structure of this formula, one from the Materials Project in space group P4/mmm."]}, "run_times": {"this_property": ["HSE06 single point with band energies (4 atoms, 256 k-points, bands at 10 k-points, spin-polarised): 24 s on 16 vCPUs (AMD EPYC).", "HSE06 single point (4 atoms, 256 k-points, spin-polarised): 10 s on 16 vCPUs (AMD EPYC).", "Together these used 9.1 vCPU-minutes."]}}